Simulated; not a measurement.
{"formula": "Ge7Si9", "space_group": "Pm", "property": "elastic stiffness", "method": {"name": "r²SCAN, from the stresses under strains of about 1% with the atoms relaxed, at 0 K", "program": "dft", "known_error": "In our tests of r²SCAN on semiconductors and insulators without moments, the bulk modulus was typically 6% from the measured one (167 crystals), and the shear modulus 4%, mostly too high (57)."}, "notes": ["The constants are the independent ones, in Voigt's notation, with x along a and y in the plane of a and b.", "The first three moduli are a polycrystal's, as Hill's means of Reuss's and Voigt's bounds, and they give the sound speeds and the Debye temperature. The hydrostatic bulk modulus is a single crystal's, in the limit of zero pressure. The minimum conductivity is Cahill's estimate of what vibrations alone would carry in the same solid fully disordered, at high temperature, and isn't the crystal's.", "An elastically stable crystal can still have unstable vibrations."], "values": {"bulk_modulus_GPa": 86.0, "shear_modulus_GPa": 63.8, "young_modulus_GPa": 153, "poisson_ratio": 0.2, "elastically_stable": true, "elastic_constants_GPa": {"C11": 150, "C12": 53.7, "C13": 53.5, "C22": 180, "C23": 25.5, "C33": 179, "C44": 48.4, "C55": 76.7, "C66": 76.5, "C15": 0.0, "C25": 0.0, "C35": 0.0, "C46": 0.0}, "density_g_per_cm3": 3.73, "hydrostatic_bulk_modulus_GPa": 86.0, "bulk_modulus_bounds_GPa": [86.0, 86.0], "shear_modulus_bounds_GPa": [62.2, 65.4], "universal_anisotropy_index": 0.26, "bulk_over_shear_modulus": 1.35, "young_moduli_along_x_y_z_GPa": [122, 160, 159], "linear_compressibilities_along_x_y_z_per_TPa": [3.9, 3.85, 3.88], "longitudinal_sound_speed_km_per_s": 6.77, "transverse_sound_speed_km_per_s": 4.14, "mean_sound_speed_km_per_s": 4.57, "debye_temperature_K": 491, "minimum_lattice_thermal_conductivity_W_per_m_K": 1.1}, "structure": {"cell": {"a": 11.069, "b": 3.915, "c": 15.656, "beta": 90}, "sites": [["Ge", "1a", 0, 0, 0], ["Ge", "1a", 0.0033, 0, 0.4967], ["Ge", "1a", 0.0076, 0, 0.2487], ["Ge", "1a", 0.1261, 0, 0.6267], ["Ge", "1a", 0.1308, 0, 0.8733], ["Ge", "1a", 0.4998, 0, 0.4986], ["Ge", "1a", 0.6266, 0, 0.6267], ["Ge", "1a", 0.6306, 0, 0.3724], ["Ge", "1b", 0.253, 0.5, 0.1226], ["Ge", "1b", 0.2568, 0.5, 0.6262], ["Ge", "1b", 0.3813, 0.5, 0.2502], ["Ge", "1b", 0.3837, 0.5, 0.9964], ["Ge", "1b", 0.7574, 0.5, 0.625], ["Ge", "1b", 0.8768, 0.5, 0.2483], ["Si", "1a", 0.1286, 0, 0.1228], ["Si", "1a", 0.1329, 0, 0.3737], ["Si", "1a", 0.5038, 0, 0.7532], ["Si", "1a", 0.5066, 0, 0.2467], ["Si", "1a", 0.5094, 0, 0.9981], ["Si", "1a", 0.6292, 0, 0.123], ["Si", "1a", 0.6314, 0, 0.8745], ["Si", "1a", 1.0005, 0, 0.7511], ["Si", "1b", 0.2536, 0.5, 0.3751], ["Si", "1b", 0.2565, 0.5, 0.8725], ["Si", "1b", 0.3753, 0.5, 0.4983], ["Si", "1b", 0.3824, 0.5, 0.7516], ["Si", "1b", 0.751, 0.5, 0.1225], ["Si", "1b", 0.7534, 0.5, 0.874], ["Si", "1b", 0.7551, 0.5, 0.3749], ["Si", "1b", 0.8739, 0.5, 0.9989], ["Si", "1b", 0.8781, 0.5, 0.4972], ["Si", "1b", 0.8799, 0.5, 0.7521]], "relaxed_in": "r²SCAN", "starting_structure": "a calculated one from the Open Quantum Materials Database"}, "ground_state": {"method": "r²SCAN", "program": "dft", "energy_above_hull_meV_per_atom": 9, "magnetic_order": "none"}, "notes_on_the_results": {"notes": ["The remaining notes are on the crystal's structure and ground state.", "At its size, the gap in r²SCAN is typically 20 to 40% too narrow, by our tests, and can be under half the real one."]}, "run_times": {"this_property": ["r²SCAN relaxation in a fixed cell for the elastic constants, 8 runs (32 atoms, 84 k-points): from 68 s (3 steps) to 2.8 min (4 steps) on 16 vCPUs (AMD EPYC), summing to 15 min."]}}